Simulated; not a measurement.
{"material": "amorphous Hf₆₅Zr₃₅ oxide", "family": "amorphous high-κ oxides", "design": {"base": "Hf", "second": "Zr", "second_percent": 35, "third": null, "third_percent": 0, "fourth": null, "fourth_percent": 0, "nitrogen": 0}, "nominal_atomic_percent": {"Hf": 21.67, "O": 66.67, "Zr": 11.67}, "method": "One cell of this glass, which learned potentials quenched from the melt and DFT then relaxed. One cell's values scatter about the glass's. Springs kept the hot anions from pairing. So fast a quench leaves more disorder than a real glass has, and the composition may really crystallise or unmix. VASP then calculated the cells in r²SCAN+rVV10 at one k-point, without spin. A cell counts as relaxed if no force is over 0.15 eV/Å. A learned potential proposes how the ions follow a strain or a field, and directions in which it slides are pinned. That can leave one cell's modulus a fifth too high. The moduli are Voigt's averages, an upper bound. Neighbours are counted within 1.32 times the cation's usual distance to its three nearest anions, and their means are over the cations. The mean bond length averages each kind of bond's median. The formation energy is from the elements' crystals and molecules, whose runs had their own cutoff and k-meshes, with no correction. The electrons' responses are plain r²SCAN's. The spectrum is of independent electrons on a finer mesh, with the empty bands raised by HSE06's shift. Tauc's line is fitted where α is 30,000 to 200,000 per cm, and no gap is given where it ends well below the cells' lowest transitions. The index is at 633 nm, from ε∞ in a finite field, with that spectrum's dispersion.", "check_against_measurements": {"summary": "Against measurements on dense films and bulk glasses of oxides and oxynitrides, this method's mean error, and its root-mean-square error in a change, were: density 1% low and 5% (45 cases); Young's modulus 18% low and 21% (29 cases); index 1% high and 3% (34 cases); dielectric constant κ 3% low and 37% (76 cases); Tauc gap 13% low and 23% (31 cases, and 1 with no value). Over amorphous materials of all sorts, they were 1% high and 2% for 50 bond lengths, and 1% high and 13% for 53 coordination numbers. No formation energy or thermal conductivity was compared.", "properties": {"density": {"bar": "met", "least_change_taken_as_resolved": "12%"}, "Young's modulus": {"bar": "missed, with an error in a change of 21% (23% among films), against a bar of 11% and 64% for predicting no change", "least_change_taken_as_resolved": "26%"}, "refractive index": {"bar": "missed, with an error in a change of 4.1% among films, against a bar of 3.5% and 19% for predicting no change", "least_change_taken_as_resolved": "7%"}, "dielectric constant κ": {"bar": "missed, with an error in a change of 37% (45% among films), against a bar of 15% and 90% for predicting no change", "least_change_taken_as_resolved": "57%"}, "Tauc gap": {"bar": "missed, with an error in a change of 23%, against a bar of 9% and 39% for predicting no change", "least_change_taken_as_resolved": "26%"}, "mean bond length": {"bar": "missed, with an error in a change of 2.7% among films, against a bar of 2% and 22% for predicting no change", "least_change_taken_as_resolved": "4%"}, "mean coordination number": {"bar": "missed, with an error in a change of 13% (15% among films), against a bar of 10% and 69% for predicting no change", "least_change_taken_as_resolved": "17%"}}}, "known_limit": "In the comparison with measurements, five of nine films with much La or Zr had a calculated κ of 1.6 to 1.8 times the measured one, though two of LaLuO₃ had a third too little. So a rise in κ that comes from adding either may not be real.", "atoms_in_the_cell": {"Hf": 22, "O": 66, "Zr": 11}, "density_g_per_cm3": 7.821, "youngs_modulus_gpa": 141.214, "mean_coordination": 6.242, "mean_bond_length_angstrom": 2.106, "formation_energy_ev_per_atom": -3.685, "static_dielectric_constant": 18.131, "refractive_index": 2.084, "tauc_gap_ev": 5.338, "bulk_modulus_gpa": 107.41, "shear_modulus_gpa": 55.124, "electronic_dielectric_constant": 4.211, "hse06_gap_between_levels_at_gamma_ev": 5.067, "failures": [], "structure_from_the_learned_potential": {"cubic_cell_side_angstrom": 10.876, "positions_angstrom": {"Hf": [[3.017, 2.465, 0.175], [9.539, 3.473, 2.968], [9.192, 4.037, 6.967], [8.188, 6.839, 2.254], [6.936, 4.234, 4.501], [1.398, 5.898, 8.043], [4.719, 7.222, 2.043], [0.87, 9.206, 5.697], [6.145, 8.077, 4.994], [6.88, 8.938, 8.581], [7.072, 0.651, 4.207], [1.153, 1.844, 4.77], [3.444, 8.324, 7.538], [7.804, 5.932, 9.369], [6.464, 3.692, 1.113], [4.319, 0.102, 9.297], [4.068, 2.757, 3.905], [3.859, 5.98, 4.873], [2.115, 4.76, 2.29], [9.033, 7.309, 6.082], [0.898, 10.756, 10.195], [5.376, 3.308, 7.299]], "O": [[4.605, 7.277, 6.31], [3.603, 8.815, 1.4], [0.994, 4.009, 8.64], [0.24, 1.827, 10.118], [5.425, 1.739, 5.122], [9.841, 8.008, 1.992], [10.806, 7.492, 4.723], [7.304, 3.44, 6.369], [2.97, 0.958, 4.135], [8.898, 6.406, 0.328], [3.142, 6.741, 8.86], [0.656, 7.003, 9.699], [9.244, 4.455, 9.074], [7.538, 10.646, 2.523], [6.0, 7.052, 9.0], [4.779, 4.128, 5.42], [2.839, 9.475, 9.432], [4.577, 1.1, 0.083], [7.763, 4.888, 2.603], [4.622, 3.741, 0.109], [1.579, 9.44, 3.608], [4.971, 1.375, 7.799], [7.86, 10.622, 8.339], [2.83, 9.762, 6.156], [0.569, 0.067, 8.175], [2.332, 5.52, 6.279], [8.082, 7.595, 4.281], [0.12, 4.982, 2.993], [9.964, 10.002, 10.276], [6.567, 7.835, 1.91], [7.266, 8.315, 6.645], [4.027, 6.51, 0.294], [4.029, 5.411, 2.791], [1.676, 6.594, 1.388], [1.562, 4.013, 0.441], [9.953, 8.989, 6.704], [10.594, 5.825, 6.826], [8.364, 0.253, 5.539], [7.978, 2.479, 3.789], [2.564, 1.786, 6.482], [3.882, 4.187, 8.256], [2.025, 6.391, 3.903], [3.124, 2.866, 2.125], [2.26, 3.798, 4.24], [4.326, 7.872, 3.887], [2.088, 0.632, 0.973], [5.901, 9.894, 10.203], [4.956, 9.725, 7.694], [0.281, 0.268, 5.576], [0.072, 2.131, 3.168], [8.527, 7.9, 9.203], [4.92, 0.357, 2.525], [2.612, 1.369, 9.293], [1.038, 8.98, 0.652], [5.723, 3.372, 2.967], [5.682, 10.069, 4.991], [6.396, 4.355, 8.665], [9.798, 2.13, 7.625], [0.266, 3.333, 5.923], [6.043, 6.055, 4.468], [6.581, 5.396, 0.102], [8.157, 5.895, 7.251], [9.089, 4.74, 4.897], [9.296, 3.466, 1.024], [1.524, 7.888, 7.134], [7.06, 1.933, 0.567]], "Zr": [[10.054, 8.071, 10.686], [4.283, 0.305, 6.076], [3.04, 10.521, 2.404], [6.314, 0.189, 1.018], [0.806, 7.79, 2.779], [9.391, 0.134, 7.225], [1.112, 2.056, 7.884], [4.813, 5.389, 9.592], [2.465, 7.721, 10.686], [10.571, 3.658, 10.419], [0.658, 5.261, 5.04]]}}, "structure_relaxed_by_dft": {"cubic_cell_side_angstrom": 10.832, "positions_angstrom": {"Hf": [[3.003, 2.448, 0.189], [9.483, 3.469, 2.942], [9.178, 4.007, 6.922], [8.158, 6.861, 2.253], [6.916, 4.26, 4.479], [1.402, 5.854, 7.992], [4.709, 7.195, 2.034], [0.899, 9.198, 5.664], [6.13, 8.063, 4.97], [6.854, 8.897, 8.539], [7.004, 0.661, 4.175], [1.172, 1.863, 4.724], [3.445, 8.28, 7.517], [7.754, 5.901, 9.299], [6.622, 3.631, 1.106], [4.299, 0.059, 9.318], [4.104, 2.768, 3.872], [3.837, 5.983, 4.838], [2.108, 4.746, 2.266], [9.023, 7.296, 6.059], [0.807, 10.741, 10.217], [5.354, 3.272, 7.236]], "O": [[4.619, 7.246, 6.278], [3.61, 8.811, 1.4], [0.946, 3.979, 8.618], [0.13, 1.833, 10.074], [5.412, 1.794, 5.195], [9.812, 7.987, 1.971], [10.78, 7.49, 4.69], [7.295, 3.43, 6.324], [2.979, 0.98, 4.111], [8.856, 6.358, 0.318], [3.142, 6.685, 8.814], [0.66, 6.948, 9.635], [9.174, 4.408, 9.018], [7.571, 10.546, 2.55], [5.963, 7.011, 8.972], [4.793, 4.163, 5.378], [2.864, 9.398, 9.373], [4.32, 0.78, 0.357], [7.772, 4.91, 2.606], [4.672, 3.581, 0.072], [1.629, 9.463, 3.574], [4.947, 1.372, 7.849], [7.805, 10.589, 8.295], [2.83, 9.737, 6.159], [0.569, 0.057, 8.184], [2.325, 5.496, 6.227], [8.07, 7.574, 4.255], [0.115, 4.95, 2.935], [9.842, 9.961, 10.279], [6.546, 7.861, 1.84], [7.252, 8.279, 6.612], [3.996, 6.435, 0.311], [4.011, 5.386, 2.785], [1.662, 6.573, 1.37], [1.533, 3.96, 0.438], [9.945, 8.973, 6.677], [10.549, 5.81, 6.792], [8.316, 0.271, 5.508], [7.919, 2.485, 3.736], [2.584, 1.796, 6.462], [3.844, 4.14, 8.205], [2.014, 6.385, 3.854], [3.124, 2.85, 2.121], [2.261, 3.796, 4.212], [4.304, 7.87, 3.866], [1.898, 0.683, 1.044], [5.893, 9.833, 10.163], [4.948, 9.684, 7.687], [0.309, 0.316, 5.596], [0.063, 2.137, 3.136], [8.511, 7.844, 9.125], [5.052, 0.507, 2.707], [2.596, 1.35, 9.299], [1.025, 8.933, 0.612], [5.736, 3.401, 2.916], [5.662, 10.047, 5.018], [6.365, 4.334, 8.598], [9.762, 2.117, 7.575], [0.284, 3.329, 5.893], [6.018, 6.078, 4.35], [6.548, 5.33, 0.099], [8.118, 5.861, 7.189], [9.091, 4.708, 4.847], [9.04, 3.424, 0.986], [1.537, 7.837, 7.073], [6.914, 1.802, 0.477]], "Zr": [[10.009, 8.013, 10.628], [4.265, 0.329, 6.095], [3.127, 10.616, 2.322], [6.297, 0.085, 1.075], [0.837, 7.829, 2.75], [9.346, 0.132, 7.188], [1.107, 2.038, 7.85], [4.788, 5.304, 9.57], [2.462, 7.676, 10.624], [10.467, 3.657, 10.395], [0.648, 5.256, 4.988]]}}, "run_times": ["melt and quench on the learned potential PET-MAD-S 1.6 (with VASP's single points, to correct its pressure), 4 runs (99 to 102 atoms): 3,514 to 11,478 s each on 4 vCPUs (AMD EPYC, Intel Xeon).", "r²SCAN+rVV10 relaxation in VASP, 6 runs (99 to 102 atoms): 287 to 1,282 s each on 16 vCPUs (AMD EPYC, Intel Xeon).", "r²SCAN response to a field in VASP, 4 runs (99 to 102 atoms): 1,493 to 4,545 s each on 16 vCPUs (AMD EPYC).", "r²SCAN+rVV10 force constants in VASP, 4 runs (99 to 102 atoms): 484 to 975 s each on 16 vCPUs (AMD EPYC).", "r²SCAN+rVV10 elastic constants in VASP, 6 runs (99 to 102 atoms): 847 to 1,384 s each on 16 vCPUs (AMD EPYC, Intel Xeon).", "HSE06 levels in VASP, 4 runs (99 to 102 atoms): 182 to 321 s each on 16 vCPUs (AMD EPYC, Intel Xeon).", "r²SCAN optical spectrum in VASP, 4 runs (99 to 102 atoms): 515 to 1,828 s each on 16 vCPUs (AMD EPYC, Intel Xeon).", "melt and quench on the learned potential PET-MAD-S 1.6, 2 runs (102 atoms): 6,699 to 7,429 s each on 4 vCPUs (AMD EPYC)."]}